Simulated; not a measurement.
{"formula": "YAlIrO6", "space_group": "P-31c", "property": "electric field gradients and quadrupole couplings", "method": {"name": "r²SCAN", "program": "dft", "known_error": "These runs use the DFT code's usual PAW data, as the ground state did."}, "notes": ["The gradients are for atoms at rest. Vzz is the tensor's principal value of largest size. A coupling is the size of eQVzz/h, for the isotope's tabulated quadrupole moment Q (Stone, IAEA, INDC(NDS)-0833, 2021).", "Spin–orbit coupling is left out, which can move the gradients at and beside Ir. In our tests it moved some heavy elements' by next to nothing, and Bi's in Bi₂Se₃ by over half.", "The gradient at Ir depends on how its open d shell is filled, which spin–orbit coupling, left out here, can change. In our tests on four salts of Fe with nearly degenerate d orbitals, the splittings were mostly 1.6 to 3 times too large.", "The remaining notes are on the crystal's structure and ground state.", "The magnetic orders were compared without spin–orbit coupling, which is strong on Ir, and can change which is lowest.", "r²SCAN can choose the wrong magnetic order, or give one to a crystal that really has none."], "caution": "The crystal's structure or ground state is in some doubt; see the notes after the results.", "values": {"sites": {"Y": {"Vzz_1e21_V_per_m2": -4.4, "asymmetry": 0.1}, "Al": {"Vzz_1e21_V_per_m2": 0.33, "asymmetry": 0.13, "isotope": "27Al", "quadrupole_coupling_size_MHz": 1.17, "highest_NQR_line_MHz": 0.349}, "Ir": {"Vzz_1e21_V_per_m2": 5.24, "asymmetry": 0.18, "Vzz_axis": "along c", "isotope": "191Ir", "quadrupole_coupling_size_MHz": 103, "highest_NQR_line_MHz": 52.0}, "O": {"Vzz_1e21_V_per_m2": 7.15, "asymmetry": 0.05, "isotope": "17O", "quadrupole_coupling_size_MHz": 4.43, "highest_NQR_line_MHz": 1.33}}}, "structure": {"cell": {"a": 5.009, "c": 9.732}, "sites": [["Y", "2b", 0, 0, 0], ["Al", "2c", "1/3", "2/3", 0.25], ["Ir", "2d", "2/3", "1/3", 0.25], ["O", "12i", 0.0043, 0.3643, 0.143]], "relaxed_in": "r²SCAN", "starting_structure": "a calculated one from the Alexandria database"}, "ground_state": {"method": "r²SCAN", "program": "dft", "energy_above_hull_meV_per_atom": 18, "magnetic_order": "antiferromagnetic", "kind_of_order_is_decided_in_this_method": null}, "notes_on_the_results": {"notes": ["By Löwdin's projections in the DFT code, Ir's d orbitals hold 6.54 electrons, and dxy + dx²−y² − (dxz + dyz)/2 − dz² is −0.05, with z along the axis of Vzz. These counts move charge from anions to cations, so they compare only between sites with like neighbours, and to about 0.03 electron. A positive imbalance makes Vzz more positive, but uneven p orbitals, which aren't counted, often outweigh it.", "The gradient at Ir is less sure than the known error says.", "The gradients are those of the magnetic state, whose order, uneven filling of the orbitals or slight distortion can give a site a gradient or an asymmetry that the structure's symmetry forbids. Where it makes a site's atoms differ, the largest is given. Vzz runs from +6.85 to +7.15 at O. An NQR line leaves out the hyperfine field of that order, which would split it.", "The remaining notes are on the crystal's structure and ground state.", "The magnetic order is undecided, since the states that were compared may fill their orbitals differently.", "Without a U, the gap in r²SCAN of a compound with moments on an open d shell can be several times too narrow.", "We don't give a verdict on whether the magnetic order is decided, which is in doubt."]}, "run_times": {"this_property": ["r²SCAN single point with electric field gradients (36 atoms, 90 k-points, spin-polarised): 41 s on 16 vCPUs (Intel Xeon).", "r²SCAN single point (36 atoms, 90 k-points, spin-polarised): 32 s on 16 vCPUs (AMD EPYC).", "Together these used 19 vCPU-minutes."]}}